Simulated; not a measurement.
{"formula": "TbFeO3", "space_group": "Pnma", "property": "refractive index and optical absorption", "method": {"name": "r²SCAN+U by independent particles, moved to HSE06's gap, without excitons, local fields, phonons or spin–orbit coupling", "program": "our DFT code", "known_error": "We have no test on magnets or with 4f electrons held in the core, and in our tests on 54 other crystals with direct gaps over 1.2 eV, it missed the refractive index measured below the gap by 3% on average."}, "notes": ["In a magnet one shift for all transitions is crude, and those within an ion's own shell, which colour many such crystals, are missing. The 4f electrons of Tb are held in the core, so every transition from or to them is missing, and the real crystal can absorb light below these onsets.", "The onsets share the error of HSE06's gap. In our tests on 44 magnetic insulators of 3d metals, HSE06 missed the measured gap, mostly an edge of absorption, by 0.7 eV on average, and was usually too wide.", "Coordinates of k are in the reciprocal axes of the conventional cell.", "The remaining notes are on the crystal's structure and ground state.", "Tb is calculated as trivalent, with its 4f electrons held in the core, so their moment and levels are left out. Its PAW file is pslibrary's, regenerated with an added f projector that was set by agreement with VASP.", "In our tests on oxides, the gap in r²SCAN with a U missed measured ones by 0.5 eV on average, and was about as often too wide as too narrow.", "r²SCAN+U can choose the wrong magnetic order, or give one to a crystal that really has none."], "caution": "The crystal's structure or ground state is in some doubt; see the notes after the results.", "values": {"refractive_index_at_long_wavelengths": 2.18, "electronic_permittivity": 4.77, "refractive_index_at_589_nm": 2.26, "refractive_index_at_589_nm_by_polarisation": {"along a": 2.29, "along b": 2.24, "along c": 2.27}, "birefringence_at_long_wavelengths": 0.045, "birefringence_at_589_nm": 0.053, "abbe_number": 19, "onset_of_direct_absorption_at_1_per_μm_eV": 3.73, "onset_above_band_gap_eV": 0.09, "onset_of_direct_absorption_at_10_per_μm_eV": 3.95, "direct_absorption_at_589_nm_per_μm": 0, "efficiency_of_an_ideal_solar_cell_0.5_μm_thick_by_direct_absorption_percent": 0.5}, "measured": ["The measured electronic permittivity is 4.82, along a, at room temperature, by infrared reflectivity, on a single crystal (Dubrovin et al., arXiv:2410.11780, 2024). In this crystal's measurements the axes have been renamed where needed, so that a, b and c should be those of about 5.60, 7.63 and 5.33 Å. The papers and the calculated cell may name them otherwise.", "The measured electronic permittivity is 4.79, along b, at room temperature, by infrared reflectivity, on a single crystal (Dubrovin et al., arXiv:2410.11780, 2024). In this crystal's measurements the axes have been renamed where needed, so that a, b and c should be those of about 5.60, 7.63 and 5.33 Å. The papers and the calculated cell may name them otherwise.", "The measured electronic permittivity is 4.81, along c, at room temperature, by infrared reflectivity, on a single crystal (Dubrovin et al., arXiv:2410.11780, 2024). In this crystal's measurements the axes have been renamed where needed, so that a, b and c should be those of about 5.60, 7.63 and 5.33 Å. The papers and the calculated cell may name them otherwise.", "Measured: electronic permittivity 4.79 (orthorhombic perovskite, single crystal, along b, 300 K, infrared reflectivity fit).", "Measured: electronic permittivity 4.81 (orthorhombic perovskite, single crystal, along c, 300 K, infrared reflectivity fit)."], "structure": {"cell": {"a": 5.609, "b": 7.638, "c": 5.297}, "sites": [["Tb", "4c", 0.068, 0.25, 0.4812], ["Fe", "4a", 0, 0, 0], ["O", "4c", 0.462, 0.25, 0.6097], ["O", "8d", 0.1967, 0.5566, 0.6942]], "relaxed_in": "r²SCAN+U (U = 2.5 eV on Fe)", "starting_structure": "a measured one from the Crystallography Open Database"}, "ground_state": {"method": "r²SCAN+U", "program": "our DFT code", "energy_above_hull_meV_per_atom": 0, "magnetic_order_without_4f_moments": "antiferromagnetic"}, "notes_on_the_results": {"notes": ["Every transition is moved up by 0.95 eV, which makes the least direct gap 3.64 eV, as in HSE06. That is also its band gap.", "The transition across r²SCAN+U's least direct gap, at the zone-boundary point k = (0, 0.5, 0.5), is weak: its Kane energy 2|p|²/m is 0.15 eV, as a mean over polarisations (0.00 along a, 0.42 along b and 0.02 along c). The first transition at that point whose mean Kane energy is 1 eV or more lies 1.28 eV higher.", "Some polarisation reaches 1 per μm at 3.67 eV, and at 3.87 eV all of them do, a spread of 0.19 eV. By axis, it is first reached at 3.73 eV along a, 3.67 eV along b and 3.87 eV along c.", "Up to 11 eV, the mean ε₂, smoothed, has peaks of 3.3 at 4.2 eV, 7.6 at 5.1 eV and 5.4 at 9.1 eV.", "The remaining notes are on the crystal's structure and ground state.", "Learned potentials relaxed some other structures of this formula and put them higher, and DFT didn't calculate them, so one may still be lower."]}, "run_times": {"this_property": ["Our DFT code, HSE06 single point with band energies (20 atoms, 32 k-points, bands at 1 k-point, spin-polarised): 2.6 min on 16 vCPUs (AMD EPYC).", "Our DFT code, r²SCAN+U single point with independent-particle optics, 2 runs (20 atoms, 180 k-points, spin-polarised): 45 s (1 k-point for the optics, 70 empty bands) and 18 min (93 empty bands) on 16 vCPUs.", "Together these used 5.8 vCPU-hours."]}}